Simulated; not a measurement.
{"formula": "VCl2F", "space_group": "C2/m", "property": "Bader charges", "method": {"name": "r²SCAN+U+rVV10 (U = 1 eV on V), with Bader's analysis of the density", "program": "our DFT code", "known_error": "In our tests on over 100 crystals, our DFT code's and VASP's mean charges of an element differed by 0.01 e in the median, and by about 0.3 e at most, in perchlorates, where our DFT code's match a calculation with all the electrons."}, "notes": ["A Bader charge is not an oxidation state: in a salt it's usually smaller, and in an alloy it also counts how the atoms share the space.", "Our own script averages the atoms' charges, and gives any maximum of the density on a bond between two like atoms of a non-metal or metalloid to those atoms.", "The remaining notes are on the crystal's structure and ground state.", "In our tests on five chlorides and bromides, the gap in r²SCAN with a U was up to 1.5 eV too narrow. We have tested no fluoride, whose gap may be several eV too narrow.", "r²SCAN+U+rVV10 can choose the wrong magnetic order, or give one to a crystal that really has none.", "With a U, an order of the d orbitals can distort a crystal far more than it really does."], "structure": {"cell": {"a": 12.128, "b": 3.851, "c": 6.906, "beta": 105.18}, "sites": [["V", "4i", 0.4999, 0, 0.2523], ["Cl", "4i", 0.3581, 0, 0.4272], ["Cl", "4i", 0.3608, 0, 0.9285], ["F", "4i", 0, 0, 0.7471]], "relaxed_in": "r²SCAN+U+rVV10 (U = 1 eV on V)", "starting_structure": "a guess, made by putting other elements into another crystal's structure, and relaxing or resizing it with learned potentials"}, "values": {"mean_charges_e": {"V": 1.91, "Cl": -0.59, "F": -0.74}, "mean_basin_volumes_Å3": {"V": 8.7, "Cl": 27.9, "F": 13.4}}, "ground_state": {"method": "r²SCAN+U+rVV10", "program": "our DFT code", "energy_above_hull_meV_per_atom": 0, "magnetic_order": "antiferromagnetic"}, "notes_on_the_results": {"notes": ["The remaining notes are on the crystal's structure and ground state.", "The crystal's relaxation began in space group C2/m with 4 atoms in the primitive cell, and didn't keep that symmetry."]}, "run_times": {"this_property": ["Our DFT code, r²SCAN+U+rVV10 single point with Bader charges (16 atoms, 144 k-points, spin-polarised): 21 s on 16 vCPUs (AMD EPYC)."]}}